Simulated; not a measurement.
{"formula": "Ba2SrAlGe2", "space_group": "Ibam", "property": "plasma frequency and Fermi velocity", "method": {"name": "r²SCAN", "program": "The DFT code and BoltzTraP2 26.3.1", "known_error": "In our tests on 28 metals, its plasma frequencies missed the measured ones by 13% in the median and were mostly too high, most of all in the magnets Fe and FeSn, at 1.7 and 2.6 times the measured."}, "notes": ["BoltzTraP2 interpolated the bands from 1634 irreducible k-points. The sums over the Fermi surface are at 300 K, without spin–orbit coupling. The plasma frequency is Drude's, unscreened. All electrons are taken to have one mean free path λ, which isn't calculated. Correlations that make electrons heavier are left out.", "These are the figures of the magnetic order that is given, and can change much with that order."], "caution": "The crystal's structure or ground state is in some doubt; see the notes after the results.", "values": {"plasma_frequency_eV": 1.21, "rms_fermi_velocity_1e5_m_per_s": 2.49, "resistivity_times_mean_free_path_1e-16_ohm_m2": 89.7, "lowest_plasma_frequency_eV": 0.83, "highest_plasma_frequency_eV": 1.58, "resistivity_times_mean_free_path_along_best_axis_1e-16_ohm_m2": 54.9, "resistivity_times_mean_free_path_along_worst_axis_1e-16_ohm_m2": 183, "spin_polarisation_of_current_percent": 82}, "structure": {"cell": {"a": 7.875, "b": 14.426, "c": 7.025}, "sites": [["Ba", "8j", 0.1804, 0.3174, 0], ["Sr", "4a", 0, 0, 0.25], ["Al", "4b", 0.5, 0, 0.25], ["Ge", "8j", 0.1987, 0.5849, 0]], "relaxed_in": "r²SCAN", "starting_structure": "a calculated one from the Alexandria database"}, "ground_state": {"method": "r²SCAN", "program": "dft", "energy_above_hull_meV_per_atom": 98, "magnetic_order": "ferromagnetic", "kind_of_order_is_decided_in_this_method": false}, "notes_on_the_results": {"notes": ["The plasma frequency is 1.58 eV along a, 1.11 along c and 0.83 along b, with a root mean square of 1.21.", "The resistivity times λ is 54.9 × 10⁻¹⁶ Ω m² along a, 102 along c and 183 along b, with a harmonic mean of 89.7.", "The mean plasma frequency is 1.16 eV for the majority spin and 0.36 eV for the minority spin, which add in squares. In these sums the two spins have 0.28 and 0.02 states per eV and atom, with root-mean-square velocities of 2.47 and 2.77 × 10⁵ m/s. With one relaxation time, the current's spin polarisation is 82%, in favour of the majority spin.", "The remaining notes are on the crystal's structure and ground state.", "DFT often gives a metal weak moments that the real one lacks, so this one's may not be real."]}, "run_times": {"this_property": ["r²SCAN single point with band energies, 10 runs (12 atoms, 240 k-points, spin-polarised): from 20 s (bands at 40 k-points) to 2.1 min (bands at 817 k-points) on 16 vCPUs, summing to 11 min.", "BoltzTraP2, band interpolation and Boltzmann transport, 5 runs (12 atoms, 6 bands): from 2 s (40 irreducible k-points) to 14 s (1,634 irreducible k-points) on 4 vCPUs (AMD EPYC), summing to 23 s.", "Together these used 2.9 vCPU-hours."]}}